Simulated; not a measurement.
{"formula": "AgCuGeSe3", "space_group": "Cc", "property": "point defect", "of": {"defect": "interstitial Se"}, "method": {"name": "HSE06 supercell at one k-point, with the atoms held where r²SCAN left them after a search in PBEsol, and corrected for its size", "program": "VASP 6.6.1, with our DFT code for the band gap and the permittivities, and pydefect 0.10.1 for the correction", "known_error": "This sort of defect wasn't checked systematically, but donors' levels deeper than 0.1 eV were 0.3 eV from measured ones on average, and anion vacancies' 0.5 eV; those tests had no host whose gap r²SCAN closes."}, "notes": ["VASP then ran HSE06 on one of the defect's structures and on the perfect cell, with the atoms held. Those are the states that were stable in r²SCAN or might become so, and the hybrid hasn't tested any other charge. The valence-band top is the perfect cell's highest level, moved by r²SCAN's step from its k-point to the true top, and the gap of 0.5 eV is HSE06's by our DFT code.", "Only its likeliest places were calculated, so a lower one may have been missed. Only the nearest neighbours are listed, so longer bonds may be left out.", "The remaining notes are on the crystal's structure and ground state.", "r²SCAN puts Cu's and Ag's filled d levels too high, so such a compound's gap is typically 0.6 to 1.1 eV too narrow, and can close."], "caution": "Some of these results are doubtful; see the notes after them.", "values": {"host_band_gap_eV": 0.45, "stable_charges": [0], "further_charges_may_be_stable": true, "transition_levels": []}, "structure": {"cell": {"a": 7.029, "b": 12.172, "c": 7.079, "beta": 111.36}, "sites": [["Ag", "4a", 0, 0.2505, 0], ["Cu", "4a", -0.0023, 0.0849, 0.4864], ["Ge", "4a", 0.0222, 0.417, 0.5151], ["Se", "4a", 0.3703, 0.0724, 0.6349], ["Se", "4a", 0.3823, 0.4305, 0.6252], ["Se", "4a", 0.4028, 0.2474, 0.103]], "relaxed_in": "r²SCAN", "starting_structure": "a calculated one from the Materials Project"}, "ground_state": {"method": "r²SCAN", "program": "our DFT code", "energy_above_hull_meV_per_atom": 20, "magnetic_order": "none"}, "notes_on_the_results": {"notes": ["Charges from 0 to −2 were calculated, in a supercell of 48 atoms whose images lie 10.8 Å apart. There, at one mean-value k-point, away from Γ, VASP relaxed ten defect structures with PBEsol, and then, with r²SCAN, the best at each charge that the defect held. A relaxation stops, often at its first step in the second functional, once it is predicted to gain under 4 meV more in the first or 8 meV in the second, and that gain is counted. One that runs out of steps may have up to 50 meV left. The size correction (after Kumagai and Oba) uses a static permittivity of 12.9 to 15.9 by axis, from our DFT code's perturbation theory with r²SCAN. That functional gives this crystal a direct gap of only 0.15 eV, so the permittivity is a rough one, from a coarse k-mesh that avoids the points of high symmetry.", "The defect is neutral at every Fermi level, with no level found in the gap. No positive state was found to be stable in the gap. No negative state was found to be stable in the gap.", "Counting from the valence-band top, the study from r²SCAN's energies, in the same gap, has no level in the gap.", "At a charge of 0, it has 1 Se at 2.30 Å and 1 Ge at 2.35 Å, and one Se atom has moved 0.9 Å away from it.", "At a charge of −2 at least one starting structure didn't settle, or rearranged the whole cell, and is left out. No run was made at a positive charge, since the search stops where PBEsol shows no level of the defect's own for more holes, so such a state isn't ruled out."]}, "run_times": {"this_property": ["Our DFT code, r²SCAN single point (12 atoms, 32 k-points): 19 s on 4 vCPUs (AMD EPYC).", "Our DFT code, HSE06 single point with band energies, 2 runs (12 atoms, 63 k-points): 5.2 min (bands at 4 k-points) and 10 min (bands at 5 k-points) on 16 vCPUs.", "Our DFT code, HSE06 single point (12 atoms, 63 k-points): 2.1 min on 16 vCPUs (AMD EPYC).", "Our DFT code, r²SCAN single point with band energies (12 atoms, 4×4×4 k-mesh, bands at 4 k-points): 10 s on 16 vCPUs (Intel Xeon).", "Our DFT code, r²SCAN DFPT permittivity and Born charges with their ground state (12 atoms, 3×3×3 k-mesh): 13 min on 4 vCPUs (AMD EPYC).", "Our DFT code, r²SCAN DFPT Γ-point phonons with their ground state (12 atoms, 3×3×3 k-mesh): 2.2 min on 4 vCPUs (AMD EPYC 9R45).", "pydefect, finite-size charge corrections, 5 runs: 2 to 3 s each on 4 vCPUs, summing to 11 s.", "Its runs, timed or not, include those on the perfect crystal, and the semilocal search for the defect's structures."]}}